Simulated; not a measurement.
{"formula": "Mg3TaPt12", "space_group": "P4/mmm", "property": "optical response and colour of a metal", "method": {"name": "r²SCAN", "program": "dft", "known_error": "In our tests on 21 metals, its reflectance near 633 nm missed the measured one by 4 percentage points in the median, but by 19 to 28 in copper, TiN and AuAl₂, and in an earlier test by 38 in VN."}, "notes": ["The spectrum is that of independent particles, without local fields or spin–orbit coupling. The free electrons' damping isn't calculated, but taken as 0.1 eV. The transitions between bands are smeared by 0.1 eV, and their lifetimes, which would smooth peaks and dips, are left out.", "A reflectance is a flat surface's at normal incidence, and the colour is that of its mirror reflection in daylight. They and ε are means over polarisations. The film is free-standing and has that mean ε, and the sunlight is AM1.5G. The sphere is far smaller than the wavelength, and a value for a range is a mean over photon energy.", "The lowest plasmon is taken as the first energy at which ε₁ rises through zero with an ε₂ under 2, or under 5 if that zero is sharp. The strongest peak of energy loss can lie far higher. Over 8 eV ε₁ often grazes zero, so the plasmon can be many eV wide, and another zero could have counted. Its energy hasn't been tested against measurement."], "values": {"unscreened_plasma_energy_of_free_electrons_eV": 4.14, "least_unscreened_plasma_energy_over_polarisations_eV": 3.33, "polarisation_of_plasmon_and_onset": "across c", "lowest_plasmon_eV": 21.54, "interband_onset_eV": null, "reflectance_percent": {"450 nm": 62, "550 nm": 66, "633 nm": 65, "650 nm": 64}, "permittivity_at_633_nm": {"ε1": -0.34, "ε2": 42}, "interband_ε2": {"0.5 eV": 52, "0.75 eV": 43, "1 eV": 41, "1.25 eV": 35, "1.5 eV": 30, "2 eV": 40, "3 eV": 15, "5 eV": 6.4}, "plasmonic_quality_−ε1/ε2_at_633_nm": 0.01, "colour_CIELAB": {"L*": 85, "a*": -2, "b*": 3, "C*": 4}, "sunlight_absorbed_by_an_opaque_piece_percent": 37, "daylight_through_a_10_nm_film_percent": 12, "width_of_hyperbolic_range_eV": 0.0, "absorption_of_a_small_sphere_in_water_um2_per_um3": {"400 to 700 nm": 11, "700 to 1350 nm": 3.9}, "mean_interband_ε2_from_800_to_2500_nm": 39}, "structure": {"cell": {"a": 3.942, "c": 15.721}, "sites": [["Mg", "1a", 0, 0, 0], ["Mg", "2g", 0, 0, 0.2467], ["Ta", "1b", 0, 0, 0.5], ["Pt", "1c", 0.5, 0.5, 0], ["Pt", "1d", 0.5, 0.5, 0.5], ["Pt", "2h", 0.5, 0.5, 0.2501], ["Pt", "4i", 0, 0.5, 0.1244], ["Pt", "4i", 0, 0.5, 0.3769]], "relaxed_in": "r²SCAN", "starting_structure": "a calculated one from the Alexandria database"}, "ground_state": {"method": "r²SCAN", "program": "dft", "energy_above_hull_meV_per_atom": 4, "magnetic_order": "none"}, "notes_on_the_results": {"notes": ["The free electrons' plasma energy is 4.14 eV (4.5 across c and 3.3 along c). The plasmon is given for light polarised across c, where the crystal conducts best. That polarisation's ε₁ first rises through zero at 1.08 eV, but with an ε₂ of 41 that is too damped to count as a plasmon. The lowest zero that is sharp, or has little loss, is the plasmon at 21.54 eV.", "Up to 8 eV, the mean ε₂ of the transitions between bands has a local peak of 42 at 1.9 eV. For light polarised across c, the ε₂ of the transitions between bands is already over 1 at 0.3 eV, the lowest energy that is looked at, so no onset is given. A clear window, in which it stays under 1 just above the plasmon, is looked for only where the plasmon lies under 5 eV.", "At 633 nm, by axis, ε is 2.4 + 42i across c and −5.8 + 42i along c. Depending on the polarisation, it reflects 64% across c and 67% along c, a contrast of 3 points.", "The absorption of a small sphere of it in water has no strong, clear peak between 0.5 and 5 eV, but rises to 82 μm² per μm³ by 5 eV. The sphere's plasmon needs ε₁ near −3.5 and a small ε₂.", "From 0.92 eV to 1.07 eV, ε₁ is negative for one polarisation and positive for another, and that is the widest of several such stretches. But to count as hyperbolic it has to be larger in size than ε₂ in both, and no such range is 0.05 eV wide. Within that stretch it comes nearest at 0.97 eV, where ε is −1.7 + 43i across c and 1.8 + 45i along c."]}, "run_times": {"this_property": ["r²SCAN single point with independent-particle optics (16 atoms, 256 k-points, 128-point k-mesh for the optics, 271 bands, k·p interpolation between the k-points): 4.2 min on 4 vCPUs (Intel Xeon)."]}}